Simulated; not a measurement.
{"formula": "ZnGa2GeN4", "space_group": "I-42m", "property": "point defect", "of": {"defect": "N vacancy"}, "method": {"name": "DD-RSH-CAM supercell at one k-point, with the atoms held where r²SCAN left them after a search in PBEsol, and corrected for its size", "program": "VASP 6.6.1, with our DFT code for the band gap and the permittivities, and pydefect 0.10.1 for the correction", "known_error": "Seven anion vacancies' levels were 0.2 eV from measured ones on average."}, "notes": ["Charges from +3 to −1 were calculated, in a supercell of 80 atoms whose images lie 10.0 Å apart. There, at one mean-value k-point, away from Γ, VASP relaxed 13 defect structures with PBEsol, and then, with r²SCAN, the best at each charge that the defect held. A relaxation stops, often at its first step in the second functional, once it is predicted to gain under 4 meV more in the first or 8 meV in the second, and that gain is counted. One that runs out of steps may have up to 50 meV left. The size correction (after Kumagai and Oba) uses a static permittivity of 9.9 to 10.1 by axis.", "The remaining notes are on the crystal's structure and ground state.", "The gap in r²SCAN is typically 20 to 30% too narrow, by our tests."], "caution": "Some of these results are doubtful; see the notes after them.", "structure": {"cell": {"a": 4.524, "c": 8.867}, "sites": [["Zn", "2a", 0, 0, 0], ["Ga", "4d", 0, 0.5, 0.25], ["Ge", "2b", 0, 0, 0.5], ["N", "8i", 0.234, 0.234, 0.3748]], "relaxed_in": "r²SCAN", "starting_structure": "a calculated one from the Alexandria database"}, "values": {"host_band_gap_eV": 3.43, "stable_charges": [3, 1, 0], "further_charges_may_be_stable": true, "transition_levels": [{"charges": "+3/+1", "above_valence_band_eV": 0.69, "below_conduction_band_eV": 2.75}, {"charges": "+1/0", "above_valence_band_eV": 3.17, "below_conduction_band_eV": 0.26}]}, "ground_state": {"method": "r²SCAN", "program": "our DFT code", "energy_above_hull_meV_per_atom": 6, "magnetic_order": "none"}, "notes_on_the_results": {"notes": ["VASP then ran DD-RSH-CAM on five of the defect's structures and on the perfect cell, with the atoms held. Those are the states that were stable in r²SCAN or might become so, and the hybrid hasn't tested any other charge. The valence-band top is the perfect cell's highest level, moved by r²SCAN's step from its k-point to the true top, and the gap of 3.4 eV is DD-RSH-CAM's by our DFT code. DD-RSH-CAM's share of exact exchange falls from 100% at short range to 18% at long range, which is the inverse of the crystal's electronic permittivity, and is half way between at 0.3 Å.", "As the Fermi level rises through the gap, the defect's charge goes from +3 to +1, then 0. (+3/+1) lies 0.69 eV above the valence-band top and 2.75 eV below the conduction-band bottom. It takes more than one electron at once, but there the charge +2 lies 0.03 eV higher, so near that a negative U isn't shown. (+1/0) lies 3.17 eV above the valence-band top and 0.26 eV below the conduction-band bottom. No negative state was found to be stable in the gap (though the crossing (0/−1) lies only 0.03 eV inside the conduction band).", "Counting from the valence-band top, the study from r²SCAN's energies, in HSE06's gap of 3.0 eV, has (+3/+2) at 0.22 eV; (+2/+1) at 0.30 eV; (+1/0) at 2.61 eV; (0/−1) at 2.96 eV. That puts (+3/+2) 2.77 eV, (+2/+1) 2.69 eV, (+1/0) 0.38 eV and (0/−1) 0.03 eV below HSE06's conduction-band bottom.", "At a charge of +3, its nearest Ge (at first 1.86 Å away) moves about 0.35 Å outwards, its 2 nearest Ga (at first 1.95 Å away) move about 0.4 Å outwards, and its nearest Zn (at first 2.03 Å away) moves about 0.3 Å outwards. At a charge of +1, its nearest Ge (at first 1.86 Å away) moves about 0.1 Å inwards, its 2 nearest Ga (at first 1.95 Å away) move about 0.05 Å outwards, and its nearest Zn (at first 2.03 Å away) moves about 0.1 Å outwards. At a charge of 0, with one unpaired electron and 41% of the atoms' spin on one Ge and one Ga, its nearest Ge (at first 1.86 Å away) moves about 0.05 Å inwards, its 2 nearest Ga (at first 1.95 Å away) move about 0.1 Å inwards, and its nearest Zn (at first 2.03 Å away) moves by under 0.05 Å on average.", "At a charge of +2, DD-RSH-CAM leaves a force of 0.8 eV/Å, net of any in the perfect cell, on an atom of a localised state that misses being stable by 0.03 eV, so that state might gain up to some tenths of an eV by relaxing."]}, "run_times": {"this_property": ["Our DFT code, r²SCAN DFPT permittivity and Born charges with their ground state (8 atoms, 147 k-points, further k-points of its own for the field's response): 20 s on 4 vCPUs (AMD EPYC).", "Our DFT code, RPA@r²SCAN dielectric matrix at one q-point with its ground state (8 atoms, 9 k-points, 815 empty bands, 150 eV screening cutoff): 16 s on 4 vCPUs (AMD EPYC).", "Our DFT code, DD-RSH-CAM single point (8 atoms, 5×5×5 k-mesh): 13 s on 16 vCPUs (AMD EPYC).", "Our DFT code, r²SCAN single point (8 atoms, 5×5×5 k-mesh): 7 s on 4 vCPUs (AMD EPYC).", "Our DFT code, HSE06 single point (8 atoms, 5×5×5 k-mesh): 13 s on 16 vCPUs (AMD EPYC).", "Our DFT code, r²SCAN single point with band energies (8 atoms, 245 k-points, bands at 4 k-points): 8 s on 4 vCPUs (AMD EPYC).", "Our DFT code, r²SCAN DFPT Γ-point phonons, permittivity and Born charges with their ground state (8 atoms, 147 k-points, further k-points of its own for the field's response): 83 s on 4 vCPUs (Intel Xeon Platinum 8488C).", "pydefect, finite-size charge corrections, 18 runs: 2 to 4 s each on 4 vCPUs, summing to 43 s.", "Its runs, timed or not, include those on the perfect crystal, and the semilocal search for the defect's structures."]}}